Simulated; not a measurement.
{"formula": "Ni2HfSn", "space_group": "Fm-3m", "property": "Bader charges", "method": {"name": "r²SCAN, with Bader's analysis of the density", "program": "our DFT code", "known_error": "In our tests on over 100 crystals, our DFT code's and VASP's mean charges of an element differed by 0.01 e in the median, and by about 0.3 e at most, in perchlorates, where our DFT code's match a calculation with all the electrons."}, "notes": ["A Bader charge is not an oxidation state: in a salt it's usually smaller, and in an alloy it also counts how the atoms share the space.", "Our own script averages the atoms' charges, and gives any maximum of the density on a bond between two like atoms of a non-metal or metalloid to those atoms.", "Electrons between the atoms, as in an electride, count as an atom's unless the density has a maximum there.", "The values leave out spin–orbit coupling.", "The remaining notes are on the crystal's structure and ground state.", "A real form can lie above another if it is made at high pressure or temperature. DFT can also misrank two forms, as r²SCAN puts rutile above anatase, and hcp Co above bcc."], "structure": {"cell": {"a": 6.227}, "sites": [["Ni", "8c", 0.25, 0.25, 0.25], ["Hf", "4a", 0, 0, 0], ["Sn", "4b", 0.5, 0.5, 0.5]], "relaxed_in": "r²SCAN", "starting_structure": "a measured one from the Crystallography Open Database"}, "values": {"mean_charges_e": {"Ni": -0.72, "Hf": 1.53, "Sn": -0.09}, "mean_basin_volumes_Å3": {"Ni": 14.2, "Hf": 13.3, "Sn": 18.6}}, "ground_state": {"method": "r²SCAN", "program": "our DFT code", "energy_above_hull_meV_per_atom": 71, "magnetic_order": "none"}, "notes_on_the_results": {"notes": ["The remaining notes are on the crystal's structure and ground state.", "Another structure of this formula, one from OQMD in space group P6_3/mmc, lies 25 meV per atom below the crystal."]}, "run_times": {"this_property": ["Our DFT code, r²SCAN single point with Bader charges (4 atoms, 15×15×15 k-mesh): 12 s on 4 vCPUs (AMD EPYC)."]}}